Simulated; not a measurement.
{"formula": "BiMnO4", "space_group": "I4_1md", "property": "magnetic moments under pressure", "method": {"name": "r²SCAN+U (U = 1.7 eV on Mn), from cells of slightly less and more volume with the shape and atoms relaxed, at 0 K", "program": "dft", "known_error": "In our tests of r²SCAN on three strongly magnetic metals, the net moment's fall with pressure was within 12% of the measured one in two of them, but three times too small in YFe₂, and in 29 crystals whose d ln m/d ln V was 1 or more, another meta-GGA found no magnetic order in half, and typically differed by a factor of two in the rest."}, "notes": ["The values leave out spin–orbit coupling.", "The remaining notes are on the crystal's structure and ground state.", "r²SCAN+U can choose the wrong magnetic order, or give one to a crystal that really has none."], "caution": "The crystal's structure or ground state is in some doubt; see the notes after the results.", "structure": {"cell": {"a": 6.835, "c": 6.285}, "sites": [["Mn", "4a", 0, 0, 0], ["Bi", "4a", 0, 0, 0.4889], ["O", "8b", 0, 0.1886, 0.7573], ["O", "8b", 0, 0.1915, 0.2268]], "relaxed_in": "r²SCAN+U (U = 1.7 eV on Mn)", "starting_structure": "a guess, made by putting other elements into a structure that a learned potential had relaxed, and scaling its cell"}, "values": {"log_moment_slope_with_log_volume": 0.18, "hydrostatic_bulk_modulus_GPa": 143}, "ground_state": {"method": "r²SCAN+U", "program": "dft", "energy_above_hull_meV_per_atom": 135, "magnetic_order": "ferromagnetic", "kind_of_order_is_decided_in_this_method": false}, "notes_on_the_results": {"notes": ["With 2% less and more volume (steps of 0.02 in ln V), and the shape and atoms relaxed, in the same magnetic order, the pressure changes by +3.05 and −2.69 GPa, which is a bulk modulus of 143 GPa. Each 1% of volume changes a by 0.46% and c by 0.07%.", "The integral of the spin density's size, which is 0.71 μB per atom, changes by −0.35% when squeezed and by +0.36% when stretched, so d ln m/d ln V is 0.18. The net moment changes by +0.001 and +0.001 μB per formula unit.", "The remaining notes are on the crystal's structure and ground state.", "The crystal comes out as a metal with its U, which suits insulators: a U favours moments, and an order of charges or orbitals that would open a gap can be missed."]}, "run_times": {"this_property": ["r²SCAN+U relaxation in a fixed cell, 5 runs (12 atoms, 576 k-points, spin-polarised): from 23 s to 38 s (both of those: 4 steps) on 16 vCPUs (AMD EPYC), summing to 2.5 min."]}}